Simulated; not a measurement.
{"fragment": "SiH3SiHSiH3", "formula": "Si3H7", "covered_by": "PF3*, 7 in the cell, or 4.4 a nm²", "face": "IrSi(011)", "about": "Part of a network of reactions for the thermal atomic layer deposition of IrSi on itself. The slab was cut from the crystal at rev-vdW-DF2's lattice (a = 5.556, b = 3.295, c = 6.265 Å), and is 7.4 Å thick, with its lowest 50% of atoms held and Si outermost. In rev-vdW-DF2 it had the lowest surface energy, by only 1 to 3%, of 38 endings of 9 low-index faces that aren't polar, each in its smallest cell, at chemical potentials midway between those of the film's equilibria with its two neighbouring solids. In rev-vdW-DF2's tests of this slab with Cl, CO and an adatom, a finer k-mesh than the energies' moved an energy of adsorption by up to 0.03 eV (1.6%), and more held layers by 0.07 eV (4.1%), where the percentages are of those energies' mean size.", "method": "Plane-wave PAW DFT in our DFT code. rev-vdW-DF2 made the structures and vibrations, from starts that learned potentials proposed, and r²SCAN+rVV10, optB88-vdW and RPBE are single points on those structures. optB88-vdW is close kin to rev-vdW-DF2, so their agreement shows little. RPBE has no dispersion, so it binds large fragments too weakly, to the slab and to each other. A star marks what is adsorbed. Energies are electronic, with no zero-point energy unless they say so. PET-MAD ran with D3 dispersion. The slab is Ir48Si48, with its lowest 48 atoms held, in a cell of 1.57 nm² by 25 Å, with a dipole correction. Its k-mesh is 2×2 shifted for structures and 2×2 shifted for energies, which are extrapolated from a Gaussian smearing of 0.2 eV. Each energy had a search for lower electronic states. rev-vdW-DF2's also tested for a magnet, and the other methods have spin only where it found one. In a bond or a structure the slab's atoms are marked (s) and the layer's (l), and z is from the slab's highest atom under the layer alone. Atoms count as bonded within 1.22 times the sum of their covalent radii plus 0.1 Å, and hollows of different stacking aren't told apart. Wavenumbers are with the slab held still, so by the reduced mass the stretch of a bond to one of its atoms is too low, by up to about half where that atom is much the lighter. The layer is held still too, so the stretch of a heavy atom's bond to one of its light atoms can be several times too low. The layer's copies are spectators, and whatever the equation names is added to them. Every structure has that same count, which stay whole on the slab but are arranged anew, and its energy is taken against the layer alone, as its own search arranged it, which needn't be the lowest way. What is added can squeeze the spectators into the rest of a small cell, which can cost more than on a wide face at this coverage. Only a metal atom that is added, bare or in a complex, may bond to spectators, and not if one of its ligands is their like. Any other bond to one counts as another species, and so as another step. Whether such a layer would form, or last at a process's temperature, isn't tested here.", "the_layer_alone_in_rev-vdW-DF2": {"copies_by_their_bonds": {"P to 1 Ir": 7}}, "known_errors": ["Against 9 binding energies of H, O and small molecules on Ru, Rh and Ir, derived from measurements, the mean absolute error was 0.33 eV (29% of the mean size) in rev-vdW-DF2, 0.49 (43%) in r²SCAN+rVV10, 0.33 (29%) in optB88-vdW and 0.29 (25%) in RPBE. In rev-vdW-DF2, all of them were too strong. RPBE's error is mostly that of NH₃ and two alkanes, which it binds too weakly or not at all. In rev-vdW-DF2, 7 differences between them of over 0.2 eV (0.61 on average) were 25% off, and 100% had the right sign. So rev-vdW-DF2 missed our pass mark (0.2 eV and 25%, with differences under 50% off and 85% right in sign). Trends between faces are barely tested. No measured case had a halogen, a precursor or a large ligand, or was on Mo or a compound.", "That check is of clean faces. Among spectators only two values were checked, water's binding among O on Ru and CO's barrier to burning among O on Rh (with 0.44 of a layer, against the measured 0.5), and the mean absolute error was 0.18 eV (20% of the mean size) in rev-vdW-DF2, 0.33 (37%) in r²SCAN+rVV10, 0.18 (21%) in optB88-vdW and 0.27 (30%) in RPBE. These are too few for a pass.", "A lower arrangement may exist. A fragment that is no step's reactant has seldom had such a start.", "Of 161 random states and tops on covered faces, a search twice as long from another seed found one lower by over 0.1 eV for 29 (18%), by 1.12 eV at most, and only a higher one for 25. It found one for 1 of the 2 that had none.", "In 14 random cases with no spin in the narrower cells, VASP's r²SCAN+rVV10 gave the saddles' heights over their two ends within 0.008 eV of this program's on average (1.0% of their mean size), and 0.04 eV at worst."], "search": "The learned potential PET-MAD relaxed 64 starts, and then 32 changes to the lowest. Some were set aside, as a spectator broke up (14 starts); a spectator rose out of contact with the slab (3 starts); it broke up (3 starts). Another learned potential relaxed the lowest again. DFT relaxed 2 of the proposed structures.", "reaction": "3 SiH4(g) → SiH3SiHSiH3* + 2.5 H2(g)", "its_energy_eV": {"covered": {"rev-vdW-DF2": -0.76, "r²SCAN+rVV10": -1.15, "optB88-vdW": -0.62, "RPBE": 1.34, "range": "2.49 eV, 257% of their mean size (0.53 eV without RPBE)", "signs": "differ, but only by RPBE's"}, "clean": {"rev-vdW-DF2": -2.16, "r²SCAN+rVV10": -2.48, "optB88-vdW": -1.96, "RPBE": -1.03}}, "rise_from_the_clean_face_eV": {"rev-vdW-DF2": 1.4, "r²SCAN+rVV10": 1.32, "optB88-vdW": 1.35, "RPBE": 2.38, "range": "1.06 eV, 66% of their mean size (0.08 eV without RPBE)", "signs": "agree"}, "in_rev-vdW-DF2": {"bonded": "Si to 2 Ir and 1 Si; H to 1 Si (×2); Si to 1 Ir and 1 Si", "bonded_on_the_clean_face": "Si to 1 Ir and 1 Si; H to 1 Si; Si to 2 Ir and 1 Si", "bonds_to_the_slab_Å": {"Si5–Ir(s)": [2.38, 2.38], "Si5–Si(s)": [2.68], "H6–Si(s)": [1.72], "Si7–Ir(s)": [2.39], "Si7–Si(s)": [2.51], "H9–Si(s)": [1.7]}, "own_bonds_Å": {"Si1–H2": 1.48, "Si1–H3": 1.48, "Si1–H4": 1.49, "Si1–Si5": 2.42, "Si5–H6": 1.63, "Si5–Si7": 2.75, "Si7–H8": 1.48, "Si7–H9": 1.6, "Si7–H10": 1.49}, "bader_charge_e": 0.64, "bader_charges_e": {"Si1": 2.12, "Si5": 0.88, "Si7": 2.12}, "work_function_eV": {"the_layer_alone": 5.32, "with_it": 5.01}, "wavenumbers_cm-1": "130 140 144 194 214 239 253 289 328 443 483 510 542 559 617 655 830 843 897 911 946 1226 1341 1557 1660 2152 2182 2212 2219 2235", "to_the_nearest_spectators_Å": ["H6–F(l) 2.18", "H9–F(l) 2.25", "H3–F(l) 2.43"], "structure_Å": "Si1 0.00 0.00 3.77; H2 0.04 1.35 4.38; H3 1.20 -0.80 4.12; H4 -1.22 -0.70 4.26; Si5 -0.22 -0.03 1.35; H6 -0.24 -1.65 1.49; Si7 -2.80 0.57 2.07; H8 -3.05 -0.75 2.70; H9 -4.34 0.88 1.74; H10 -2.60 1.61 3.12; Ir(s) 0.75 0.00 -0.82; Ir(s) -1.86 0.91 -0.09; Si(s) 0.38 -2.26 0.01; Si(s) -4.27 0.75 0.05; F(l) -1.37 -2.84 2.91; F(l) -5.80 2.31 2.69; F(l) 3.22 -1.48 2.97"}, "doubts": ["Some of these results are doubtful; see the notes after them."], "notes_on_the_results": {"doubts": ["In rev-vdW-DF2 1 of 4 starts of SiH3SiHSiH3* on the clean face didn't stay as they were. The lowest of those became SiH3SiHSiH2* + H*, 0.59 eV above the given state, which may be short-lived."]}, "run_times": ["a search for a fragment's layers with the learned potential PET-MAD (144 atoms): 4,819 s on 16 vCPUs (AMD EPYC).", "anneals by molecular dynamics, and relaxations with a learned potential, and not DFT (124 atoms): 102 s on one shared H100.", "relaxations with a learned potential, and not DFT, 2 runs (124 to 134 atoms): 1 to 2 s each on one shared H100.", "rev-vdW-DF2 relaxation of a slab in our DFT code, 7 runs (124 to 134 atoms): 101 to 398 s each on 16 vCPUs (AMD EPYC, Intel Xeon).", "rev-vdW-DF2 single point on a slab in our DFT code, with a search for lower electronic states, 3 runs (124 to 134 atoms): 37 to 531 s each on 16 vCPUs (AMD EPYC).", "a search for a fragment's poses with the learned potential PET-MAD (106 atoms): 420 s on 16 vCPUs (AMD EPYC).", "a search for a fragment's poses among spectators with the learned potential PET-MAD (134 atoms): 534 s on 16 vCPUs (Intel Xeon).", "r²SCAN+rVV10 single point on a slab in our DFT code, with a search for lower electronic states, 2 runs (124 to 134 atoms): 230 to 262 s each on 16 vCPUs (AMD EPYC, Intel Xeon).", "optB88-vdW single point on a slab in our DFT code, with a search for lower electronic states, 2 runs (124 to 134 atoms): 46 to 70 s each on 16 vCPUs (AMD EPYC).", "RPBE single point on a slab in our DFT code, with a search for lower electronic states, 2 runs (124 to 134 atoms): 53 s each on 16 vCPUs (AMD EPYC, Intel Xeon).", "rev-vdW-DF2 force constants of an adsorbate by finite differences in our DFT code, 2 runs (134 atoms): 937 to 1,849 s each on 16 vCPUs (Intel Xeon)."]}